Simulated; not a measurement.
{"series": "Exchange of NEt2 in Zn(NEt2)2 with a co-reactant, in the gas", "what_changes": "the co-reactant", "about": "These values are gathered from the members' own records, and the series may have further members that aren't given here. A pair of members is compared in the methods that have both. The methods disagree on it if two put it in opposite orders, each by more than any stated margin, and it's otherwise too close to tell if one is within that margin. Signs are counted likewise. A percentage is null where the mean size is within the margin. Agreement between methods doesn't show that they're right.", "quantities": [{"quantity": "the reaction's enthalpy at 298 K, in kJ/mol", "methods_and_checks": ["Single points, in Gaussian bases, on PBE0-D3(BJ) structures, with shared vibrational and spin–orbit terms. CCSD(T) is in a triple-zeta basis, with MP2's correction to quadruple zeta. A member may never have been made. The check that follows covers only the members that are marked as within it. On 30 measured exchange enthalpies (nearly all the mean, per ligand, of replacing all of a centre's halides, methyls or hydrides with HF or water), ωB97M-V is off by a mean of 5 kJ/mol (11%), and passes the marks that were set beforehand."], "members": [{"member": "HF, which leaves F on the centre and gives H–NEt2", "ωB97M-V": -51.2, "PBE0-D3(BJ)": -48.3, "r²SCAN-D4": -50.7, "ωB97M(2)": -46.9, "CCSD(T)": -35.5}, {"member": "NH3, which leaves NH2 on the centre and gives H–NEt2", "ωB97M-V": 3.1, "PBE0-D3(BJ)": 3.8, "r²SCAN-D4": 6.0, "ωB97M(2)": 5.1, "CCSD(T)": 10.6}, {"member": "H2O, which leaves OH on the centre and gives H–NEt2", "ωB97M-V": -16.5, "PBE0-D3(BJ)": -14.9, "r²SCAN-D4": -16.2, "ωB97M(2)": -15.2, "CCSD(T)": -6.7}, {"member": "H2S, which leaves SH on the centre and gives H–NEt2", "ωB97M-V": -72.4, "PBE0-D3(BJ)": -76.8, "r²SCAN-D4": -71.4, "ωB97M(2)": -69.4, "CCSD(T)": -61.0}], "agreement": {"margin": 4.0, "all methods": {"on_each_member's_sign": {"agree": 3, "disagree": 0, "too_close_to_tell": 1}, "on_each_pair's_order": {"agree": 6, "disagree": 0}}, "PBE0-D3(BJ) against ωB97M-V": {"on_each_member's_sign": {"agree": 3, "disagree": 0, "too_close_to_tell": 1}, "on_each_pair's_order": {"agree": 6, "disagree": 0}, "mean_difference": 0.2, "mean_absolute_difference_as_percent_of_the_mean_size": 6.7, "mean_absolute_difference_in_changes_between_members_as_percent_of_their_mean_size": 8.7}, "r²SCAN-D4 against ωB97M-V": {"on_each_member's_sign": {"agree": 3, "disagree": 0, "too_close_to_tell": 1}, "on_each_pair's_order": {"agree": 6, "disagree": 0}, "mean_difference": 1.18, "mean_absolute_difference_as_percent_of_the_mean_size": 3.3, "mean_absolute_difference_in_changes_between_members_as_percent_of_their_mean_size": 3.2}, "ωB97M(2) against ωB97M-V": {"on_each_member's_sign": {"agree": 3, "disagree": 0, "too_close_to_tell": 1}, "on_each_pair's_order": {"agree": 6, "disagree": 0}, "mean_difference": 2.65, "mean_absolute_difference_as_percent_of_the_mean_size": 7.4, "mean_absolute_difference_in_changes_between_members_as_percent_of_their_mean_size": 3.8}, "CCSD(T) against ωB97M-V": {"on_each_member's_sign": {"agree": 3, "disagree": 0, "too_close_to_tell": 1}, "on_each_pair's_order": {"agree": 6, "disagree": 0}, "mean_difference": 11.1, "mean_absolute_difference_as_percent_of_the_mean_size": 31.0, "mean_absolute_difference_in_changes_between_members_as_percent_of_their_mean_size": 10.0}}}, {"quantity": "the saddle point's enthalpy over the separate reactants at 298 K, in kJ/mol", "methods_and_checks": ["Single points, in Gaussian bases, on PBE0-D3(BJ) structures, with shared vibrational and spin–orbit terms. CCSD(T) is in a triple-zeta basis, with MP2's correction to quadruple zeta. A member may never have been made. The check that follows covers only the members that are marked as within it. A check on 9 measured activation energies (of β-hydride elimination from alkyls of B, Al and Ga, and of the decay of SiH4, Si2H6 and GeH4) missed its marks, as only 5 gave a saddle in PBE0. With ωB97M-V added for such saddles, 9 of the same cases give one, and ωB97M-V is off by a mean of 10 kJ/mol (6.3%), and most on Si2H6, whose saddle lies under its products. Its changes between like molecules are 83% off, and too few are clear for a verdict. Any complex of the two reactants isn't calculated here. Where a Lewis acid meets a base such as NH3 or H2O, the barrier from their complex can be higher by 100 kJ/mol or more."], "members": [{"member": "NH3, which leaves NH2 on the centre and gives H–NEt2", "ωB97M-V": 9.2, "PBE0-D3(BJ)": -0.2, "r²SCAN-D4": -1.0, "ωB97M(2)": 10.2, "CCSD(T)": 3.2}, {"member": "H2O, which leaves OH on the centre and gives H–NEt2", "note": "The saddle lies below the separate reactants, which first bind to each other. In enthalpy the saddle lies below the separate products, so parting those takes more than this barrier.", "ωB97M-V": -21.2, "PBE0-D3(BJ)": -26.4, "r²SCAN-D4": -31.3, "ωB97M(2)": -19.7, "CCSD(T)": -25.3}, {"member": "H2S, which leaves SH on the centre and gives H–NEt2", "note": "The saddle lies below the separate reactants, which first bind to each other.", "ωB97M-V": -1.9, "PBE0-D3(BJ)": -15.3, "r²SCAN-D4": -15.0, "ωB97M(2)": -2.4, "CCSD(T)": -5.3}], "agreement": {"margin": 4.0, "all methods": {"on_each_member's_sign": {"agree": 1, "disagree": 0, "too_close_to_tell": 2}, "on_each_pair's_order": {"agree": 3, "disagree": 0}}, "PBE0-D3(BJ) against ωB97M-V": {"on_each_member's_sign": {"agree": 1, "disagree": 0, "too_close_to_tell": 2}, "on_each_pair's_order": {"agree": 3, "disagree": 0}, "mean_difference": -9.33, "mean_absolute_difference_as_percent_of_the_mean_size": 86.7, "mean_absolute_difference_in_changes_between_members_as_percent_of_their_mean_size": 27.0}, "r²SCAN-D4 against ωB97M-V": {"on_each_member's_sign": {"agree": 1, "disagree": 0, "too_close_to_tell": 2}, "on_each_pair's_order": {"agree": 3, "disagree": 0}, "mean_difference": -11.1, "mean_absolute_difference_as_percent_of_the_mean_size": 103.4, "mean_absolute_difference_in_changes_between_members_as_percent_of_their_mean_size": 9.9}, "ωB97M(2) against ωB97M-V": {"on_each_member's_sign": {"agree": 2, "disagree": 0, "too_close_to_tell": 1}, "on_each_pair's_order": {"agree": 3, "disagree": 0}, "mean_difference": 0.667, "mean_absolute_difference_as_percent_of_the_mean_size": 9.3, "mean_absolute_difference_in_changes_between_members_as_percent_of_their_mean_size": 6.6}, "CCSD(T) against ωB97M-V": {"on_each_member's_sign": {"agree": 1, "disagree": 0, "too_close_to_tell": 2}, "on_each_pair's_order": {"agree": 3, "disagree": 0}, "mean_difference": -4.5, "mean_absolute_difference_as_percent_of_the_mean_size": 41.8, "mean_absolute_difference_in_changes_between_members_as_percent_of_their_mean_size": 8.6}}}]}